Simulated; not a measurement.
{"formula": "LiSrRhF6", "space_group": "P312", "property": "Bader charges", "method": {"name": "r²SCAN, with Bader's analysis of the density", "program": "our DFT code", "known_error": "In our tests on over 100 crystals, our DFT code's and VASP's mean charges of an element differed by 0.01 e in the median, and by about 0.3 e at most, in perchlorates, where our DFT code's match a calculation with all the electrons."}, "notes": ["A Bader charge is not an oxidation state: in a salt it's usually smaller, and in an alloy it also counts how the atoms share the space.", "Our own script averages the atoms' charges, and gives any maximum of the density on a bond between two like atoms of a non-metal or metalloid to those atoms.", "The remaining notes are on the crystal's structure and ground state.", "In our tests on compounds of Rh, Ir, Pd, Pt or Au with oxygen or a halogen, the gap in r²SCAN was typically 30 to 50% narrower than HSE06's, which may itself be too wide."], "values": {"mean_charges_e": {"Li": 0.92, "Sr": 1.76, "Rh": 1.67, "F": -0.72}, "mean_basin_volumes_Å3": {"Li": 3.0, "Sr": 17.6, "Rh": 11.9, "F": 15.2}}, "structure": {"cell": {"a": 5.211, "c": 5.289}, "sites": [["Li", "1a", 0, 0, 0], ["Sr", "1d", "1/3", "2/3", 0.5], ["Rh", "1e", "2/3", "1/3", 0], ["F", "6l", 0.3407, 0.03, 0.7901]], "relaxed_in": "r²SCAN", "starting_structure": "a calculated one from the Alexandria database"}, "ground_state": {"method": "r²SCAN", "program": "our DFT code", "energy_above_hull_meV_per_atom": 2, "magnetic_order": "none"}, "run_times": {"this_property": ["Our DFT code, r²SCAN single point with Bader charges (9 atoms, 7×7×7 k-mesh): 19 s on 4 vCPUs (Intel Xeon)."]}}